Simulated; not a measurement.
{"subject": "Segregation of Ti to the coincidence interface of Ir(111) with N-terminated WC-type TaN(0001)", "series": ["Guests at the coincidence interface of Ir(111) with N-terminated WC-type TaN(0001), in which the guest changes", "Ti at the interfaces of Ir (fcc), in which the other material or the faces that meet changes"], "method": "Plane-wave PAW r²SCAN, at a cutoff of 570 eV, with no spin–orbit coupling, zero-point energy or entropy. The periodic cell has 184 sites and one guest for every 1.02 nm² of the interface, 10.9 Å from its images. Its size is fixed, and its second interface, whose atoms are held, is 12.8 Å away across the Ir. The learned potential PET-MAD proposed forms at the interface from 44 starts. r²SCAN relaxed 6 of those forms, mostly the likeliest to be lowest. The perfect crystal, in a cell of 108 sites, was searched likewise. The starts had the guest both on sites and in holes, and an atom that it replaces goes to the perfect crystal. A guest beside a vacancy wasn't tried, and a large one may lie lower there. Nor was it tried on the sites of the TaN or inside that, where it may lie lower. Relaxations ran to 0.015 eV/Å, looser than the program's default, on 4 k-points with a Gaussian smearing of 0.25 eV. Each energy is a single point on 25 k-points, at a smearing of 0.15 eV, with a search for lower electronic states, extrapolated to no smearing. In those the program solves a few k-points and interpolates to the rest, which isn't its default, and the search's trials take a coarser mesh. The other cells' meshes are about as dense. The other methods are such single points on r²SCAN's lowest structures, scaled to their own volume of Ir: PBEsol (480 eV, lengths × 0.9959) and RPBE (480 eV, lengths × 1.011). Neighbours are an element's atoms up to 1.25 times as far as its nearest. A segregation energy is a form's energy less that of the guest's lowest form in the perfect crystal, so a negative one means that the interface binds it. Whether the guest would dissolve or precipitate isn't tested.", "known_errors": "In our tests on 6 cases at interfaces, twice the area moved the lowest segregation energy by 0.04 eV on average (8% of the mean size, and at most 0.11 eV), and the change in the work of separation by 0.07 eV on average (8% of the mean size, and at most 0.18 eV). Harder searches on other potentials found a form over 0.05 eV lower, in the bulk or at the interface, in none of 20 random cases, and on the faces in 4 of 20. None of those tests had a compound wire or SiO2. ", "lab_check": "Too few measurements could be compared to pass or fail our segregation energies at interfaces. Against the only one, a loosely measured enthalpy at Al's interface with Al₂O₃, r²SCAN bound the guest too weakly, by 57% of the measured size.", "clean_interface": {"method": "r²SCAN", "surface_cells_of_wire_and_partner": [16, 13], "angle_between_their_shortest_lattice_vectors_deg": 13.9, "wire_strain_percent": 0, "partner_principal_strains_percent": [2.7, 2.7], "wire_thickness_A": 12.8, "partner_thickness_A": 10.0, "wire_atoms_in_a_full_layer": 16, "wire_atoms_added_at_the_interface": -3, "wires_outer_layers": [{"atoms": 13, "spacing_from_the_partners_first_layer_A": 1.84}], "pairs_across_the_interface": {"Ir-N": {"shortest_A": 1.97, "within_2.54_A": {"pairs_per_nm2": 12.7, "mean_A": 1.99}}, "Ir-Ta": {"shortest_A": 3.02, "within_3.73_A": {"pairs_per_nm2": 28.3, "mean_A": 3.42}}}, "work_of_separation_J_m2": 2.95, "parted_face": "The faces keep the interface's own arrangement or number of atoms, so they aren't both perfect.", "work_of_adhesion_against_a_perfect_face_J_m2": 2.29, "work_of_parting_one_layer_within_the_wire_J_m2": 4.73, "found_by": "learned potentials' searches over translations and the number of the wire's atoms, with the lowest forms relaxed in r²SCAN. The orientation and termination were chosen, and the interface was kept sharp."}, "in_the_perfect_crystal": [{"form": "in place of Ir", "r²SCAN": {"site_without_the_guest": {"neighbours": "12 Ir at a mean 2.72 Å", "Voronoi_volume_A3": 14.2}, "guest_to_neighbours_A": {"Ir": [2.7, 2.7, 2.7, 2.7, 2.7, 2.7, 2.7, 2.71, 2.71, 2.71, 2.71, 2.71]}, "guest_Voronoi_volume_A3": 14.0, "largest_move_of_the_host_A": 0.03, "guest_Bader_charge_e": 1.62}}], "at_the_interface": [{"form": "interstitial, 0.4 Å from the plane", "such_places_per_nm2": 0.98, "r²SCAN": {"nearest_site_of_the_clean_cell_A": 2.1, "guest_to_neighbours_A": {"N": [2.05, 2.09, 2.28], "Ir": [2.63, 2.67, 2.7, 2.86, 2.98, 3.0, 3.1, 3.12]}, "guest_Voronoi_volume_A3": 13.5, "largest_move_of_the_host_A": 0.11, "guest_Bader_charge_e": 1.74, "segregation_energy_eV": -1.13}}, {"form": "interstitial, 0.7 Å from the plane", "such_places_per_nm2": 0.98, "r²SCAN": {"nearest_site_of_the_clean_cell_A": 2.12, "guest_to_neighbours_A": {"N": [2.09, 2.17], "Ir": [2.58, 2.62, 2.74, 2.77, 2.79, 2.85, 2.9, 2.92]}, "guest_Voronoi_volume_A3": 13.6, "largest_move_of_the_host_A": 0.21, "guest_Bader_charge_e": 1.71, "segregation_energy_eV": -0.92}}, {"form": "in place of Ir, 0.9 Å from the plane", "such_places_per_nm2": 0.98, "r²SCAN": {"site_without_the_guest": {"neighbours": "1 N at a mean 1.97 Å and 7 Ir at a mean 2.69 Å", "Voronoi_volume_A3": 15.5}, "guest_to_neighbours_A": {"N": [1.93], "Ir": [2.57, 2.69, 2.7, 2.75, 2.76, 2.78, 2.86]}, "guest_Voronoi_volume_A3": 15.4, "largest_move_of_the_host_A": 0.1, "guest_Bader_charge_e": 1.73, "segregation_energy_eV": -0.81}}, {"form": "in place of Ir, 0.9 Å from the plane", "such_places_per_nm2": 0.98, "r²SCAN": {"site_without_the_guest": {"neighbours": "1 N at a mean 1.98 Å and 8 Ir at a mean 2.73 Å", "Voronoi_volume_A3": 14.3}, "guest_to_neighbours_A": {"N": [1.92], "Ir": [2.58, 2.75, 2.75, 2.77, 2.79, 2.82, 2.85, 2.87]}, "guest_Voronoi_volume_A3": 14.2, "largest_move_of_the_host_A": 0.14, "guest_Bader_charge_e": 1.72, "segregation_energy_eV": -0.68}}, {"form": "in place of Ir, 0.9 Å from the plane", "such_places_per_nm2": 0.98, "r²SCAN": {"site_without_the_guest": {"neighbours": "1 N at a mean 2.00 Å and 7 Ir at a mean 2.72 Å", "Voronoi_volume_A3": 15.0}, "guest_to_neighbours_A": {"N": [1.98, 2.44], "Ir": [2.66, 2.7, 2.75, 2.76, 2.78, 2.86, 2.91, 3.14]}, "guest_Voronoi_volume_A3": 14.3, "largest_move_of_the_host_A": 0.2, "guest_Bader_charge_e": 1.73, "segregation_energy_eV": -0.68}}, {"form": "in place of Ir, 0.9 Å from the plane (the roomiest site)", "such_places_per_nm2": 0.98, "r²SCAN": {"site_without_the_guest": {"neighbours": "1 N at a mean 2.02 Å and 6 Ir at a mean 2.71 Å", "Voronoi_volume_A3": 15.9}, "guest_to_neighbours_A": {"N": [1.97, 2.3], "Ir": [2.71, 2.72, 2.73, 2.79, 2.88, 2.92, 3.13]}, "guest_Voronoi_volume_A3": 15.1, "largest_move_of_the_host_A": 0.15, "guest_Bader_charge_e": 1.73, "segregation_energy_eV": -0.68}}], "lowest_form": {"segregation_energy_eV": {"r²SCAN": -1.13, "PBEsol": -1.42, "RPBE": -0.89}, "agreement": "The methods agree on the sign. In r²SCAN, PBEsol and RPBE the interface binds the guest. They span 0.53 eV, or 37% of the largest."}, "cohesion": {"method": "The cell is parted between its two materials by 13 Å of vacuum, with a dipole correction, and relaxed. The change in the work of separation is the guest's energy on the faces less that in its lowest form at the interface (Rice and Wang's measure), so a positive one strengthens it and a negative one embrittles it. This is ideal brittle parting, with no plasticity, and it matters only as far as the guest gathers there. r²SCAN relaxed 6 of the potential's forms on the faces. The two materials stay joined at the cell's second interface.", "lab_check": "This sort missed its lab check, of the sign of a guest's effect on adhesion. With the guest in the lowest form that counted on either face, r²SCAN (in some cases r²SCAN+rVV10) had the right sign in 12 of 13 cases where it lowers a measured adhesion, and in 6 of 11 where it raises one (3 of 11 before we found values on oxides' faces unsound, and stopped counting them). With the guest kept on the wire's face those were 9 of 13 and 9 of 11. Most of the measurements are loose, and a bare face can be far more reactive than a real one.", "doubts": ["Some of these results are doubtful; see the notes after them."], "with_the_guest_on_the_face_of_the_wire": {"form": "added, in the outermost plane of the face of Ir", "r²SCAN": {"guest_to_neighbours_A": {"Ir": [2.7, 2.71, 2.71, 2.71, 2.71, 2.71, 2.72, 2.72, 2.72]}, "largest_move_of_the_host_A": 0.08, "guest_Bader_charge_e": 1.58, "change_in_work_function_eV": -0.02, "segregation_energy_eV": -0.93}, "change_in_work_of_separation_eV_per_guest": {"r²SCAN": 0.21, "RPBE": 0.06}, "at_this_coverage": {"r²SCAN": {"J_m2": 0.03, "percent_of_the_clean_work": 1.1}}}, "with_the_guest_on_the_face_of_the_other_material": {"form": "added, 1.1 Å beyond the outermost plane of the face of TaN", "r²SCAN": {"guest_to_neighbours_A": {"N": [1.87, 1.87, 1.87]}, "largest_move_of_the_host_A": 0.19, "guest_Bader_charge_e": 1.83, "change_in_work_function_eV": -1.7, "segregation_energy_eV": -1.01}, "change_in_work_of_separation_eV_per_guest": {"r²SCAN": 0.13, "RPBE": 0.12}, "at_this_coverage": {"r²SCAN": {"J_m2": 0.02, "percent_of_the_clean_work": 0.7}}}, "notes_on_the_results": {"doubts": ["So its faces are metastable, and the value of a guest that disturbs them is unsure by up to about 0.5 eV."]}}, "structure": {"about": "The lowest form at the interface, relaxed in r²SCAN, in Å, from the guest outwards. The interface is normal to z.", "cell": [[10.875, 0.0, 0.0], [-5.437, 9.418, 0.0], [-0.442, 0.39, 22.833]], "atoms": "Ti 0.00 0.00 0.00; N -1.54 0.54 1.25; N 0.54 -1.53 1.32; N 1.26 1.37 1.32; Ir 1.43 2.14 -0.56; Ir 1.09 -2.38 -0.51; Ir -2.64 0.18 -0.52; Ir 2.81 -0.27 -0.51; Ir -1.68 -2.40 -0.53; Ta -1.11 -1.08 2.57; Ir 1.26 0.66 -2.65; Ir -0.15 -1.62 -2.64; Ta 1.80 -0.34 2.51; Ir -1.43 0.74 -2.67; Ta -0.34 1.84 2.52; N -2.27 -2.33 1.39; N 3.45 -0.86 1.30; N -0.69 3.54 1.30; Ir -0.09 3.01 -2.62; Ir 2.62 -1.67 -2.67; Ta -3.21 1.05 2.50; Ta 0.99 -3.24 2.50; Ir -2.88 -1.60 -2.64; N -1.55 0.60 3.99; N 0.56 -1.56 3.99; Ta 2.57 2.52 2.52; Ir -0.12 4.39 -0.43; N 1.36 1.34 4.00; Ir 4.07 2.26 -0.54; N -4.50 -0.14 1.34; N -0.28 -4.51 1.43; N 2.66 -3.74 1.30; Ir -4.09 2.41 -0.54; N -3.68 2.72 1.38; Ir 2.65 3.04 -2.69; Ir 4.01 0.68 -2.67; Ir 1.27 -3.97 -2.65; Ir -2.77 3.11 -2.66; Ir -4.13 0.77 -2.65; Ir -1.50 -3.99 -2.68; N 2.29 4.26 1.43; Ta -4.03 -1.83 2.48; Ta -1.94 -3.96 2.56; Ir -0.09 1.50 -4.88; Ir 1.26 -0.86 -4.87; Ir -1.46 -0.84 -4.87; N -2.38 -2.31 4.01; Ta -2.39 3.97 2.46; Ta 3.89 -2.53 2.47; Ir 2.58 4.56 -0.52; Ta 4.70 0.36 2.48; N 3.47 -0.84 3.96; Ir 2.65 -4.63 -0.48; N -0.73 3.51 3.98; Ta 0.54 4.72 2.49; Ir -5.37 -0.03 -0.45; Ta -1.13 -1.09 5.40; Ta 1.79 -0.36 5.38; Ta -0.30 1.81 5.40; Ir 2.63 1.50 -4.90; Ir -0.09 -3.20 -4.87; Ir -2.81 1.51 -4.89; N -4.47 -0.14 3.96; N -0.28 -4.47 4.01; N 2.63 -3.74 3.97; N -3.64 2.76 3.99; Ir 5.32 -1.65 -2.65; N 2.20 4.22 4.01; Ir 4.00 -4.01 -2.63; Ir 1.27 3.84 -4.87; Ir 3.98 -0.87 -4.88; Ta -3.22 1.08 5.38; Ir -1.44 3.85 -4.87; Ta 0.96 -3.26 5.39; Ir 2.63 -3.21 -4.87; N 5.57 -2.98 1.30; Ir -2.82 -3.20 -4.87; Ir -4.18 -0.85 -4.87; Ta 2.63 2.53 5.40; Ta -5.29 3.24 2.55; Ir -5.51 3.10 -2.69; Ir 6.44 -2.55 -0.45; Ta -4.06 -1.82 5.38; N 0.53 -1.56 6.78; N -1.55 0.60 6.80; Ta -1.96 -3.99 5.42; N 1.36 1.34 6.80; N -6.61 2.12 1.43; Ir -0.08 -0.08 -7.08; Ta 3.89 -2.54 5.36; Ta -2.39 3.98 5.38; Ta 4.73 0.36 5.36; Ta 0.54 4.70 5.40; Ir -5.59 4.70 -0.53; N 5.56 -3.03 3.97; Ir -4.16 3.86 -4.88; Ir -5.52 1.50 -4.89; N -2.39 -2.31 6.79; Ir 2.63 -0.08 -7.10; Ir 1.28 2.28 -7.11; Ir -1.44 2.30 -7.08; Ir -1.45 -2.40 -7.08; Ir 1.28 -2.44 -7.11; Ir -2.82 -0.05 -7.09; N 3.46 -0.84 6.75; N -0.72 3.50 6.82; Ir 5.35 -3.21 -4.86; N -6.58 2.05 4.00; N -4.47 -0.13 6.75; N -0.28 -4.47 6.80; N -3.62 2.78 6.78; N 2.63 -3.74 6.78; Ir 6.66 -4.01 -2.65; Ta -5.31 3.26 5.39; N 2.22 4.22 6.83; Ta -1.14 -1.12 8.26; Ta 1.78 -0.33 8.25; Ir 3.97 2.28 -7.10; Ta -0.30 1.81 8.30; Ir 4.00 -2.43 -7.11; Ir -0.09 -4.77 -7.08; Ir -4.16 2.29 -7.11; Ir 5.34 -0.07 -7.11; Ta -3.21 1.04 8.25; Ta 0.94 -3.24 8.26; Ir 2.64 -4.79 -7.11; Ta 2.66 2.55 8.29; N 5.55 -3.04 6.77; Ir -6.88 3.86 -4.90; Ta -4.08 -1.85 8.24; Ta -1.94 -4.01 8.30; Ir -0.09 -1.62 -9.28; Ir 1.26 0.68 -9.32; Ta 3.86 -2.53 8.23; Ir -1.47 0.74 -9.31; Ta 4.73 0.36 8.21; Ta -2.40 4.00 8.28; Ta 0.53 4.69 8.30; N 0.54 -1.48 9.43; N -1.59 0.50 9.43; N 1.43 1.37 9.42; N -6.56 2.05 6.77; Ir -0.08 3.08 -9.31; Ir 2.65 -1.68 -9.32; Ir -2.80 -1.58 -9.30; N 3.48 -0.78 9.35; N -2.50 -2.38 9.43; Ir 6.70 -2.41 -7.10; Ir 5.35 -4.78 -7.10; Ir 2.62 3.06 -9.30; Ir 3.96 0.69 -9.33; N -0.79 3.54 9.49; Ir -1.46 -3.97 -9.27; Ir 1.29 -4.02 -9.28; Ir -2.82 3.08 -9.35; Ir -4.19 0.74 -9.33; Ta -5.28 3.26 8.26; N -4.51 -0.19 9.35; N -3.60 2.68 9.39; N 2.60 -3.61 9.42; N -0.16 -4.52 9.47; N 2.26 4.22 9.53; Ir 5.36 -1.63 -9.33; Ir 4.03 -4.01 -9.33; N 5.47 -3.00 9.38; Ir -5.58 3.07 -9.30; Ir 0.84 -0.62 11.29; Ir -1.86 -0.33 11.26; N -6.45 2.01 9.38; Ir -0.54 1.91 11.40; Ir 2.10 1.79 11.27; Ir 8.06 -4.77 -7.08; Ir -0.08 -3.20 -11.36; Ir 3.55 -0.54 11.34; Ir 2.27 -2.97 11.33; Ir -3.34 2.03 11.28; Ir -3.14 -2.68 11.36; Ir -1.77 4.21 11.22; Ir 0.87 4.23 11.35; Ir 6.74 -3.96 -9.31; Ir -4.60 -0.39 11.34; Ir 5.02 -2.82 11.32; Ir -6.08 1.91 11.35; Ir -4.79 4.29 11.34; Ir -7.44 4.27 11.32"}, "run_times": ["relaxations with the learned potential PET-MAD, which propose the guest's sites, 3 runs (108 to 184 atoms): 117 to 218 s each on 16 vCPUs (AMD EPYC, Intel Xeon).", "r²SCAN relaxation, 4 runs (108 to 109 atoms): 135 to 568 s each on 8 vCPUs (AMD EPYC).", "r²SCAN single point, with a search for lower electronic states, in the DFT code, 8 runs (108 to 185 atoms): 302 to 3,204 s each on 16 vCPUs (AMD EPYC, AMD EPYC 9755, Intel Xeon).", "r²SCAN single point, with a search for lower electronic states, in the DFT code, 2 runs (108 to 184 atoms): 42 to 321 s each on one H200.", "PBEsol stresses of the perfect crystal, for its lattice, in the DFT code (1 atoms): 5 s on 16 vCPUs (AMD EPYC).", "PBEsol single point, with a search for lower electronic states, in the DFT code (108 atoms): 157 s on 16 vCPUs (AMD EPYC).", "PBEsol single point, with a search for lower electronic states, in the DFT code, 3 runs (108 to 184 atoms): 21 to 45 s each on one H200.", "RPBE stresses of the perfect crystal, for its lattice, in the DFT code (1 atoms): 5 s on 16 vCPUs (AMD EPYC).", "RPBE single point, with a search for lower electronic states, in the DFT code (108 atoms): 113 s on 16 vCPUs (AMD EPYC).", "RPBE single point, with a search for lower electronic states, in the DFT code, 3 runs (108 to 184 atoms): 22 to 53 s each on one H200.", "r²SCAN relaxation, 10 runs (183 to 185 atoms): 491 to 1,621 s each on 16 vCPUs (AMD EPYC, Intel Xeon, Intel Xeon 6975P-C, Intel Xeon Platinum 8488C).", "PBEsol single point, with a search for lower electronic states, in the DFT code, 3 runs (185 atoms): 37 to 64 s each on one H100.", "RPBE single point, with a search for lower electronic states, in the DFT code, 3 runs (185 atoms): 40 to 70 s each on one H100.", "r²SCAN relaxation (184 atoms): 28 s on one H200.", "r²SCAN relaxation, 8 runs (183 to 185 atoms): 24 to 48 s each on one H100.", "r²SCAN single point, with a search for lower electronic states, in the DFT code, 2 runs (185 atoms): 230 to 410 s each on one H100."]}